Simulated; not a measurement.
{"formula": "PbS", "space_group": "I4/mmm", "property": "electric field gradients and quadrupole couplings", "method": {"name": "r²SCAN+rVV10", "program": "dft", "known_error": "In our tests on 74 crystals, 83 quadrupole couplings of various elements lay typically 10% from the measured ones, and within 25% four times in five, though small ones can be far off."}, "notes": ["The gradients are for atoms at rest. Vzz is the tensor's principal value of largest size. A coupling is the size of eQVzz/h, for the isotope's tabulated quadrupole moment Q (Stone, IAEA, INDC(NDS)-0833, 2021).", "Spin–orbit coupling is left out, which can move the gradients at and beside Pb. In our tests it moved some heavy elements' by next to nothing, and Bi's in Bi₂Se₃ by over half.", "We haven't compared a gradient at Pb with measurement, so the known error doesn't cover it.", "The remaining notes are on the crystal's structure and ground state.", "With spin–orbit coupling a gap in r²SCAN+rVV10 is usually too narrow, so it needn't be nearer the real one than the gap without."], "caution": "The crystal's structure or ground state is in some doubt; see the notes after the results.", "structure": {"cell": {"a": 4.184, "c": 13.014}, "sites": [["Pb", "4e", 0, 0, 0.1404], ["S", "4e", 0, 0, 0.3455]], "relaxed_in": "r²SCAN+rVV10", "starting_structure": "a calculated one from the Alexandria database"}, "values": {"sites": {"Pb": {"Vzz_1e21_V_per_m2": -27.6, "asymmetry": 0.0}, "S": {"Vzz_1e21_V_per_m2": 0.49, "asymmetry": 0.0, "Vzz_axis": "along c (towards a neighbouring Pb)", "isotope": "33S", "quadrupole_coupling_size_MHz": 0.83, "highest_NQR_line_MHz": 0.415}}}, "ground_state": {"method": "r²SCAN+rVV10", "program": "dft", "energy_above_hull_meV_per_atom": 78, "magnetic_order": "none"}, "notes_on_the_results": {"notes": ["By Löwdin's projections, S's p orbital along the axis of Vzz holds 1.55 electrons, and the two across it 1.57 each on average. These counts move charge from anions to cations, so they compare only between sites with like neighbours, and to about 0.03 electron. In our tests an imbalance of under 0.2 electron followed the gradient poorly.", "The remaining notes are on the crystal's structure and ground state.", "The crystal lies 78 meV per atom above another structure of this formula, a measured one (COD 9013402) in space group Fm-3m.", "Spin–orbit coupling narrows the gap in r²SCAN+rVV10 little, if at all. In our tests on such compounds of Pb, Bi or Po, that gap was typically 20 to 30% narrower than HSE06's, which may itself be too wide."]}, "run_times": {"this_property": ["r²SCAN+rVV10 single point with electric field gradients (4 atoms, 400 k-points): 6 s on 4 vCPUs (AMD EPYC).", "r²SCAN+rVV10 single point (4 atoms, 400 k-points): 7 s on 4 vCPUs (AMD EPYC).", "Together these used 52 vCPU-seconds."]}}